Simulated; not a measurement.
{"formula": "Sc3CuAl3", "space_group": "Imm2", "property": "a calculation that gave no result", "of": {"calculation": "magnetocrystalline anisotropy", "settings": {"functional": "r2SCAN", "self-consistent": false}}, "method": {"name": "magnetocrystalline anisotropy, for the crystal as relaxed in r²SCAN", "program": "dft"}, "caution": "The crystal's structure or ground state is in some doubt; see the notes after the results.", "structure": {"cell": {"a": 3.286, "b": 4.343, "c": 18.396}, "sites": [["Sc", "2a", 0, 0, 0], ["Sc", "2a", 0, 0, 0.3932], ["Sc", "2b", 0, 0.5, 0.1924], ["Cu", "2b", 0, 0.5, 0.6246], ["Al", "2a", 0, 0, 0.5563], ["Al", "2a", 0, 0, 0.8357], ["Al", "2b", 0, 0.5, 0.7568]], "relaxed_in": "r²SCAN", "starting_structure": "a calculated one from the Alexandria database"}, "ground_state": {"method": "r²SCAN", "program": "dft", "energy_above_hull_meV_per_atom": 60, "magnetic_order": "ferromagnetic", "kind_of_order_is_decided_in_this_method": false}, "notes_on_the_results": {"notes": ["The anisotropy is not settled, since the spins' response to spin–orbit coupling could not be solved.", "The remaining notes are on the crystal's structure and ground state.", "The magnetic order is undecided, since the lowest states are too close to rank with confidence. DFT often gives a metal weak moments that the real one lacks, so this one's may not be real."]}, "run_times": {"this_calculation": ["r²SCAN single point with force-theorem magnetic anisotropy, stopped by an error (7 atoms, 288 k-points, spin-polarised): 43 s on 16 vCPUs (AMD EPYC)."]}}